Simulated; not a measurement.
{"formula": "Ni3Cu", "space_group": "P-6m2", "property": "relaxed structure and formation energy", "method": {"name": "r²SCAN", "program": "dft", "known_error": "On magnetic metals in our tests, it missed measured formation enthalpies by 0.08 eV per atom and volumes by 2% on average. Its competing phases and elements may have used one too. Put on one zero, their energies agreed within 0.13 meV per atom in nine of ten, but about one magnetic run in fifty ended in another state."}, "notes": ["A learned potential took the relaxation's first steps, and DFT finished it. No distortion of lower symmetry was looked for, except any that an order of spins or orbitals brings, so the crystal may be unstable against one.", "The hull is built from a list of measured and predicted phases of these elements, in the same method. Most of those were relaxed by a learned potential and then loosely by DFT, which in a few left the potential's cell as it was.", "In our tests the cohesive energies of 22 transition metals missed by 0.4 eV per atom on average, and a compound carries its elements' errors in proportion.", "The states at the Fermi level are averaged over about 0.1 eV.", "A label such as Ni1 counts that element's sites, in the structure's order.", "The formation energy is relative to ferromagnetic fcc Ni and fcc Cu.", "r²SCAN can give a metal moments that are too large, or that the real one lacks, and can choose the wrong order."], "caution": "Some of these results are doubtful; see the notes after them.", "structure": {"cell": {"a": 2.47, "c": 8.147}, "sites": [["Ni", "1a", 0, 0, 0], ["Ni", "2h", "1/3", "2/3", 0.2455], ["Cu", "1f", "2/3", "1/3", 0.5]], "relaxed_in": "r²SCAN", "before_relaxation": {"source": "a calculated one from the Alexandria database", "space_group": "P-6m2", "cell": {"a": 2.499, "c": 8.223}, "sites": [["Ni", "1a", 0, 0, 0], ["Ni", "2h", "1/3", "2/3", 0.2458], ["Cu", "1f", "2/3", "1/3", 0.5]]}}, "values": {"formation_energy_eV_per_atom": 0.037, "energy_above_hull_meV_per_atom": 37, "cohesive_energy_eV_per_atom": 4.43, "band_gap_eV": 0.0, "states_at_fermi_level_per_eV_per_atom": 0.85, "unenhanced_sommerfeld_coefficient_mJ_per_K2_per_mol_of_atoms": 2.01, "density_g_per_cm3": 9.24, "volume_Å3_per_atom": 10.76, "magnetic_order": "ferromagnetic", "kind_of_order_is_decided_in_this_method": false, "net_moment_μB_per_formula_unit": 1.99, "dimensions_of_bonding": 3, "is_polar": false, "nearest_neighbours_Å": {"Ni–Ni": 2.46, "Cu–Cu": 2.47}, "neighbours": {"Ni1": "12 Ni (6 at 2.46 and 6 at 2.47 Å) [anticuboctahedron]", "Ni2": "9 Ni (3 at 2.46 and 6 at 2.47 Å) and 3 Cu at 2.52 Å [cuboctahedron]", "Cu": "6 Cu at 2.47 Å and 6 Ni at 2.52 Å [anticuboctahedron]"}, "lowest_mixture_of_other_formulas": [{"formula": "Ni", "share_of_atoms": 0.75}, {"formula": "Cu", "share_of_atoms": 0.25}], "energy_above_that_mixture_meV_per_atom": 37}, "notes_on_the_results": {"notes": ["Another structure of this formula, one from Alexandria in space group R-3m, lies 11 meV per atom below the crystal. That structure has a formation energy of 0.026 eV per atom and 10.7 Å³ per atom, and is listed with 4 atoms in its primitive cell. On its own mesh of k-points, that structure's gap is zero in r²SCAN.", "The magnetic order is undecided, since the lowest states are too close to rank with confidence."]}, "run_times": {"relaxation_and_ground_state": ["The learned potential PET-OMat, first guess at the structure, which DFT may not use (4 atoms): 11 s on 4 vCPUs (AMD EPYC).", "r²SCAN single point, 6 runs: from 6 s (4 atoms, 243 k-points, spin-polarised) to 26 s (8 atoms, 768 k-points, spin-polarised, light settings) on 4 vCPUs (AMD EPYC), summing to 70 s.", "r²SCAN single point (8 atoms, 2,916 k-points, spin-polarised): 34 s on 16 vCPUs (AMD EPYC).", "r²SCAN relaxation (4 atoms, 1,125 k-points, spin-polarised, 5 steps): 21 s on 4 vCPUs (AMD EPYC).", "r²SCAN relaxation, 2 runs (spin-polarised): 25 s (4 atoms, 5,832 k-points, 7 steps) and 52 s (8 atoms, 2,916 k-points, 5 steps) on 16 vCPUs (AMD EPYC).", "r²SCAN single point, 5 runs (spin-polarised, light settings): from 36 s (8 atoms, 768 k-points) to 5.8 min (8 atoms, 640 k-points) on 4 vCPUs (AMD EPYC), summing to 9.2 min.", "r²SCAN single point, 3 runs (spin-polarised, light settings): from 27 s to 91 s (both of those: 8 atoms, 972 k-points) on 16 vCPUs (AMD EPYC), summing to 2.8 min.", "r²SCAN single point with band energies (4 atoms, 5,832 k-points, bands at 358 k-points, spin-polarised): 14 s on 16 vCPUs (AMD EPYC).", "Together these used 2.0 vCPU-hours."]}}